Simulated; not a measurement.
{"formula": "Al2SnOCl6", "space_group": "P2_1/c", "property": "spin–orbit splittings at the band edges", "method": {"name": "r²SCAN with spin–orbit coupling", "program": "dft", "known_error": "In our tests on 11 semiconductors with no atom heavier than tellurium, r²SCAN's split-off energies were typically 5% under the measured ones (in Carrier and Wei, arXiv:cond-mat/0403409), while its gaps are usually too narrow, and its spin splittings have had only one test against measurement (Sakano et al., arXiv:1205.3005)."}, "notes": ["The bands, and so the gap, were made self-consistent with spin–orbit coupling, with no atom moved.", "The crystal has an inversion, which with time reversal keeps every level twofold, so no band's spins are split.", "Coordinates of k are in the reciprocal axes of the conventional cell.", "The remaining notes are on the crystal's structure and ground state.", "The gap of a halide in r²SCAN+rVV10 is typically 25 to 35% too narrow, by our tests.", "With spin–orbit coupling a gap in r²SCAN+rVV10 is usually too narrow, so it needn't be nearer the real one than the gap without."], "caution": "The crystal's structure or ground state is in some doubt; see the notes after the results.", "values": {"r²SCAN_gap_without_the_coupling_eV": 4.37, "r²SCAN_gap_with_the_coupling_eV": 4.26, "valence_top_at": "near k = (0.25, 0, 0)", "conduction_bottom_at": "zone-boundary point k = (0, 0.5, 0.5)", "valence_spin_splitting_meV": 0, "valence_spin_splitting_coefficient_α_eV_Å": 0, "conduction_spin_splitting_meV": 0, "conduction_spin_splitting_coefficient_α_eV_Å": 0}, "structure": {"cell": {"a": 9.337, "b": 12.003, "c": 12.432, "beta": 132.04}, "sites": [["Al", "4e", 0.0511, 0.0112, 0.1272], ["Al", "4e", 0.3649, 0.6163, 0.6313], ["Sn", "4e", 0.2279, 0.5219, 0.0191], ["O", "4e", 0.1415, 0.558, 0.5551], ["Cl", "4e", 0.0047, 0.1396, 0.4747], ["Cl", "4e", 0.0608, 0.0908, 0.8037], ["Cl", "4e", 0.2545, 0.1257, 0.2907], ["Cl", "4e", 0.3016, 0.7246, 0.47], ["Cl", "4e", 0.4398, 0.5161, 0.3192], ["Cl", "4e", 0.4953, 0.6869, 0.8358]], "relaxed_in": "r²SCAN+rVV10", "starting_structure": "a measured one from the Crystallography Open Database"}, "ground_state": {"method": "r²SCAN+rVV10", "program": "dft", "energy_above_hull_meV_per_atom": 12, "magnetic_order": "none"}, "notes_on_the_results": {"notes": ["Without the coupling, neither edge is a threefold level that lies clear of the other bands, so no split-off energy is given.", "The remaining notes are on the crystal's structure and ground state.", "The ground state's band edges weren't searched for again with spin–orbit coupling, so its gap with that may be too wide."]}, "run_times": {"this_property": ["r²SCAN single point (40 atoms, 8 k-points): 24 s on 4 vCPUs (AMD EPYC).", "r²SCAN single point (40 atoms, 36 k-points): 19 s on 16 vCPUs (AMD EPYC).", "r²SCAN single point with band energies, 3 runs (40 atoms, 8 k-points): from 15 s (bands at 11 k-points) to 43 s (bands at 56 k-points) on 16 vCPUs (AMD EPYC), summing to 90 s.", "r²SCAN+SOC single point with band energies (40 atoms, 8 k-points, with a search for the band edges over many further k-points): 51 s on 16 vCPUs (AMD EPYC).", "Together these used 44 vCPU-minutes."]}}